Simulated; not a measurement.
{"material": "amorphous SiO₂/largely crystalline HfO₂ with an oxide layer of 75% Ca and 25% In", "family": "dipole layers between amorphous silica and largely crystalline hafnia", "design": {"dopant": "In", "codopant": "Ca", "share": 75}, "added_cations_1e14_per_cm2": {"Ca": 5.44, "In": 1.81}, "method": "Learned potentials made this structure. NEP89 quenched the two films, and PET-MAD relaxed them, and then, with every mass set to 25 u, melted the middle of the stack at 5000 K, held it at 3200 K for 4.5 ps, cooled it to 1400 K in 9 ps and then to 100 K, and relaxed it. r²SCAN at 500 eV (PAW, Γ point, dipole correction) then relaxed it for up to 12 steps, towards 0.12 eV/Å. Atoms tagged 0 stayed where the potentials put them, and those tagged 2 moved as one body. The undoped stacks' and crystalline oxides' values were calculated beforehand in the DFT code, with the same PAW files. A threshold shift is the vacuum step of a blank, which is the same stack with a layer of HfO₂, less this stack's.", "check_against_measurements": "This method missed its check: for six elements, differences between mean shifts were 0.32 V off, where 0.25 was allowed and predicting no change gives 0.44. That supports a large change's direction, and not its size. The other quantities are unchecked. No measured shift was compared for Ca. No measured shift was compared for In.", "limits": "There is no silicon channel, gate metal or fixed charge, and the layer was put at the interface by hand. The potentials have no explicit long-range electrostatics. PET-MAD's energies favour large dipoles more than r²SCAN's do, so it probably exaggerates differences between layers. The slab's free faces can set its gap. The melt's height is fixed by an assumed volume for each oxide, which the added thickness mostly repeats.", "note": "This is one small glass. Its step scatters from glass to glass by 0.6 to 1.2 V, depending on the layer, so only the mean of many is a prediction. A state's shares are as the DFT code divides it among the atoms, and another division would give other shares.", "zero_of_the_shifts": "The blank only adds HfO₂ to HfO₂, which should shift nothing, yet its vacuum step lies 0.26 ± 0.05 V from that of the stack with no layer, for an unknown cause. So the zero of these shifts is unsure by about that much, and those from the blank were mostly more negative than the measured ones.", "threshold_shift_of_all_cells_V": {"mean": -0.703, "standard_error": 0.071, "cells": 127, "mean_from_the_stack_with_no_layer": -0.442}, "r2SCAN": {"vacuum_step_hafnia_less_silica_eV": 0.517, "slab_gap_eV": 3.175, "highest_filled_state_shares": {"O": 0.96, "Si": 0.0, "Hf": 0.04, "Ca": 0.0, "In": 0.0}, "lowest_empty_state_shares": {"O": 0.58, "Si": 0.06, "Hf": 0.06, "Ca": 0.05, "In": 0.24}, "threshold_shift_V": -1.064, "largest_force_left_eV_per_angstrom": 0.107, "dopants": {"Ca": {"effective_coordination_number": 4.54, "oxygen_bond_angstrom": 2.334, "share_of_its_oxygens_on_Si": 0.5, "share_of_its_oxygens_on_Hf": 0.65}, "In": {"effective_coordination_number": 3.77, "oxygen_bond_angstrom": 2.082, "share_of_its_oxygens_on_Si": 0.29, "share_of_its_oxygens_on_Hf": 0.71}}, "Si_O_Si_bridges": 42, "oxygens_on_one_Si": 12, "O_O_bonds": 0}, "structure_from_the_learned_potentials": {"cell_angstrom": [10.5, 10.5, 29.0], "elements": "O O Si Si O O O O O Si O O O Si Si Si O O Si O Si O O Si O Si O Si O O O O O O O Si Si O Si O Si Si Si O O O Si Si O Si O O O O Si O O Si O O O O O O Si O O O O O Si O Hf O O O O Hf Hf Hf O O O O O Hf O Hf O Hf O O O O Hf Hf O O Hf O O O Hf Hf Hf O O O O Hf O O Hf O O Hf Hf O O O O O O O O Hf O Hf O O O O Hf O O O Hf Hf O Hf O O Hf O Ca Ca O Ca In O Ca Ca O O O O In O O Ca O", "tags": "01011100010100111110101100111011011000000010000101000001101110110101001122121222111121212111222212121112122211222112112212211112111212212221121211111111111111111", "positions_angstrom": [[4.548, 9.423, 6.388], [9.897, 3.401, 9.474], [1.286, 8.733, 8.997], [0.828, 2.649, 9.785], [6.354, 5.828, 13.861], [3.743, 0.183, 10.1], [8.358, 1.677, 8.558], [8.595, 7.397, 7.851], [8.01, 4.345, 7.663], [4.14, 6.696, 10.387], [7.079, 8.586, 5.898], [1.239, 1.674, 11.026], [4.397, 6.359, 8.775], [4.321, 5.8, 7.278], [3.979, 9.757, 11.427], [9.892, 10.154, 13.839], [8.813, 8.306, 10.481], [8.323, 4.047, 11.78], [9.305, 5.194, 11.388], [0.946, 1.65, 8.54], [9.362, 7.257, 9.289], [2.76, 8.645, 8.309], [6.014, 1.497, 9.82], [5.635, 6.902, 12.877], [8.089, 6.135, 5.672], [7.242, 4.876, 6.319], [8.909, 8.915, 13.258], [4.345, 1.644, 9.828], [2.52, 10.003, 12.25], [6.336, 0.711, 5.416], [4.131, 8.282, 10.74], [2.776, 6.033, 10.954], [6.229, 2.314, 7.455], [4.434, 7.73, 13.492], [1.87, 3.856, 10.01], [0.662, 1.818, 6.929], [0.393, 9.435, 6.322], [3.767, 2.085, 8.39], [6.037, 2.273, 5.858], [2.039, 2.406, 6.353], [8.977, 3.139, 8.127], [6.831, 1.205, 8.456], [1.193, 0.128, 11.49], [0.237, 0.528, 6.023], [6.647, 10.227, 7.835], [4.456, 2.57, 5.717], [3.451, 2.866, 6.972], [8.407, 7.967, 12.027], [1.895, 8.942, 5.88], [1.933, 4.711, 11.4], [9.952, 2.892, 6.844], [6.951, 3.549, 5.346], [3.434, 4.455, 7.255], [9.718, 8.455, 5.729], [8.378, 7.651, 6.264], [4.124, 2.688, 11.007], [0.385, 5.065, 11.738], [3.227, 8.516, 6.735], [8.98, 6.504, 12.409], [2.442, 3.989, 12.788], [10.396, 0.166, 12.393], [3.613, 6.975, 6.408], [6.631, 9.431, 15.878], [5.325, 6.083, 11.387], [6.135, 9.835, 6.338], [8.992, 5.821, 9.91], [0.512, 7.299, 9.174], [5.022, 10.451, 12.415], [0.296, 9.447, 7.935], [5.799, 5.492, 6.712], [7.555, 8.529, 16.868], [1.083, 9.565, 10.313], [1.458, 0.146, 22.124], [5.292, 8.9, 21.645], [6.537, 6.999, 20.056], [0.089, 0.15, 23.597], [6.484, 7.538, 17.654], [9.295, 1.895, 23.224], [1.457, 7.146, 22.123], [9.295, 8.894, 23.227], [3.579, 4.404, 15.483], [8.025, 9.398, 18.222], [6.68, 0.18, 20.014], [0.565, 2.576, 15.099], [5.338, 7.149, 23.603], [0.049, 6.79, 17.215], [8.149, 0.145, 23.652], [2.305, 5.413, 19.481], [2.569, 1.896, 21.84], [9.763, 3.911, 19.143], [7.459, 3.843, 19.584], [5.286, 2.37, 15.784], [0.09, 7.148, 23.598], [8.149, 3.646, 23.651], [4.042, 8.894, 23.228], [6.706, 7.146, 22.129], [3.958, 4.752, 18.744], [0.042, 5.402, 21.64], [1.665, 1.039, 15.992], [7.817, 1.896, 21.841], [0.669, 9.822, 14.732], [1.416, 0.012, 19.549], [6.889, 5.642, 18.546], [1.457, 3.646, 22.123], [6.12, 8.838, 19.415], [8.149, 7.145, 23.654], [5.338, 0.148, 23.602], [7.818, 5.397, 21.84], [4.35, 9.278, 18.729], [7.1, 1.888, 19.0], [7.82, 8.895, 21.841], [5.338, 3.648, 23.603], [4.041, 5.395, 23.229], [0.313, 5.855, 15.389], [9.676, 3.439, 17.344], [4.042, 1.894, 23.23], [6.083, 3.967, 14.894], [9.194, 1.747, 19.346], [0.043, 8.9, 21.64], [5.291, 5.4, 21.646], [2.07, 7.301, 20.011], [0.089, 3.647, 23.596], [2.897, 3.647, 23.651], [0.193, 8.608, 18.155], [8.038, 3.695, 14.979], [9.043, 2.202, 15.931], [1.407, 3.604, 20.011], [6.707, 0.145, 22.13], [8.802, 0.657, 14.477], [8.814, 5.796, 18.337], [7.55, 1.576, 17.133], [2.897, 0.145, 23.652], [2.316, 8.746, 18.46], [0.042, 1.901, 21.638], [2.571, 8.896, 21.837], [10.36, 0.747, 17.01], [9.294, 5.396, 23.225], [6.706, 3.646, 22.129], [5.291, 1.901, 21.645], [4.255, 3.508, 17.172], [6.073, 4.695, 16.948], [2.896, 7.146, 23.65], [9.992, 10.461, 18.744], [2.57, 5.396, 21.839], [3.02, 1.768, 19.559], [2.814, 8.982, 14.486], [0.672, 5.267, 18.381], [6.773, 10.081, 13.777], [1.645, 4.368, 14.827], [5.626, 3.055, 13.204], [6.248, 3.774, 11.266], [4.953, 0.376, 16.797], [3.064, 0.993, 14.524], [6.806, 8.009, 12.35], [2.657, 2.216, 17.295], [8.748, 7.629, 16.205], [3.799, 2.168, 13.048], [2.097, 7.125, 17.331], [5.105, 2.052, 18.501], [8.675, 5.902, 14.621], [2.697, 9.884, 16.707]]}, "structure_after_r2SCAN": {"cell_angstrom": [10.5, 10.5, 29.0], "elements": "O O Si Si O O O O O Si O O O Si Si Si O O Si O Si O O Si O Si O Si O O O O O O O Si Si O Si O Si Si Si O O O Si Si O Si O O O O Si O O Si O O O O O O Si O O O O O Si O Hf O O O O Hf Hf Hf O O O O O Hf O Hf O Hf O O O O Hf Hf O O Hf O O O Hf Hf Hf O O O O Hf O O Hf O O Hf Hf O O O O O O O O Hf O Hf O O O O Hf O O O Hf Hf O Hf O O Hf O Ca Ca O Ca In O Ca Ca O O O O In O O Ca O", "tags": "01011100010100111110101100111011011000000010000101000001101110110101001122121222111121212111222212121112122211222112112212211112111212212221121211111111111111111", "positions_angstrom": [[4.548, 9.423, 6.388], [9.903, 3.397, 9.46], [1.286, 8.733, 8.997], [0.823, 2.634, 9.794], [6.357, 5.777, 13.822], [3.751, 0.154, 10.07], [8.358, 1.677, 8.558], [8.595, 7.397, 7.851], [8.01, 4.345, 7.663], [4.119, 6.695, 10.391], [7.079, 8.586, 5.898], [1.19, 1.659, 11.032], [4.397, 6.359, 8.775], [4.321, 5.8, 7.278], [3.961, 9.757, 11.438], [9.896, 10.035, 13.823], [8.769, 8.264, 10.467], [8.332, 3.959, 11.685], [9.292, 5.133, 11.324], [0.946, 1.65, 8.54], [9.362, 7.24, 9.287], [2.76, 8.645, 8.309], [6.011, 1.486, 9.808], [5.593, 6.86, 12.887], [8.089, 6.135, 5.672], [7.242, 4.876, 6.319], [8.909, 8.813, 13.233], [4.341, 1.616, 9.821], [2.533, 10.037, 12.241], [6.336, 0.711, 5.416], [4.103, 8.271, 10.756], [2.743, 6.031, 10.914], [6.229, 2.314, 7.455], [4.362, 7.613, 13.524], [1.874, 3.834, 9.986], [0.662, 1.818, 6.929], [0.393, 9.435, 6.322], [3.767, 2.085, 8.39], [6.037, 2.273, 5.858], [2.039, 2.406, 6.353], [8.977, 3.139, 8.127], [6.831, 1.205, 8.456], [1.195, 0.109, 11.509], [0.237, 0.528, 6.023], [6.647, 10.227, 7.835], [4.456, 2.57, 5.717], [3.451, 2.866, 6.972], [8.358, 7.899, 12.009], [1.895, 8.942, 5.88], [1.924, 4.698, 11.372], [9.952, 2.892, 6.844], [6.951, 3.549, 5.346], [3.434, 4.455, 7.255], [9.718, 8.455, 5.729], [8.378, 7.651, 6.264], [4.118, 2.68, 10.975], [0.37, 5.051, 11.684], [3.227, 8.516, 6.735], [8.907, 6.419, 12.342], [2.44, 3.988, 12.744], [10.386, 0.098, 12.393], [3.613, 6.975, 6.408], [6.614, 9.338, 15.78], [5.295, 6.063, 11.38], [6.135, 9.835, 6.338], [8.995, 5.785, 9.852], [0.512, 7.299, 9.174], [5.061, 10.464, 12.347], [0.296, 9.447, 7.935], [5.799, 5.492, 6.712], [7.524, 8.44, 16.777], [1.085, 9.556, 10.313], [1.337, 0.013, 22.014], [5.172, 8.767, 21.535], [6.449, 6.873, 19.948], [-0.031, 0.017, 23.487], [6.465, 7.436, 17.552], [9.174, 1.762, 23.114], [1.337, 7.013, 22.013], [9.174, 8.761, 23.117], [3.51, 4.379, 15.437], [7.995, 9.322, 18.113], [6.621, 0.064, 19.906], [0.513, 2.447, 14.979], [5.217, 7.016, 23.493], [0.012, 6.731, 17.132], [8.029, 0.012, 23.542], [2.33, 5.24, 19.498], [2.449, 1.763, 21.73], [9.78, 3.841, 19.023], [7.363, 3.74, 19.497], [5.266, 2.317, 15.675], [-0.03, 7.016, 23.488], [8.029, 3.513, 23.541], [3.922, 8.761, 23.118], [6.586, 7.013, 22.019], [3.945, 4.645, 18.661], [-0.078, 5.269, 21.53], [1.667, 0.926, 15.87], [7.697, 1.763, 21.731], [0.671, 9.652, 14.704], [1.382, -0.095, 19.442], [6.848, 5.522, 18.474], [1.337, 3.513, 22.013], [6.071, 8.722, 19.306], [8.028, 7.012, 23.544], [5.218, 0.015, 23.492], [7.698, 5.264, 21.73], [4.298, 9.168, 18.658], [7.058, 1.791, 18.927], [7.7, 8.762, 21.731], [5.218, 3.515, 23.493], [3.921, 5.262, 23.119], [0.299, 5.778, 15.292], [9.79, 3.363, 17.227], [3.922, 1.762, 23.12], [6.112, 3.919, 14.855], [9.159, 1.686, 19.221], [-0.077, 8.767, 21.53], [5.171, 5.268, 21.536], [2.115, 7.169, 19.808], [-0.031, 3.514, 23.486], [2.777, 3.514, 23.541], [0.126, 8.487, 18.155], [8.053, 3.638, 14.94], [9.05, 2.118, 15.872], [1.328, 3.466, 19.895], [6.586, 0.012, 22.02], [8.807, 0.548, 14.45], [8.785, 5.65, 18.252], [7.527, 1.522, 17.053], [2.777, 0.012, 23.542], [2.256, 8.7, 18.394], [-0.078, 1.768, 21.528], [2.45, 8.763, 21.727], [10.339, 0.637, 16.918], [9.173, 5.263, 23.115], [6.586, 3.513, 22.019], [5.171, 1.768, 21.535], [4.202, 3.405, 17.071], [6.024, 4.63, 16.856], [2.776, 7.013, 23.54], [9.926, 10.371, 18.637], [2.449, 5.263, 21.729], [3.007, 1.625, 19.465], [2.597, 8.264, 14.941], [0.731, 5.276, 18.322], [6.782, 10.067, 13.722], [1.582, 4.222, 14.781], [5.678, 3.029, 13.138], [6.232, 3.793, 11.226], [4.934, 0.299, 16.665], [3.026, 1.088, 14.456], [6.758, 7.971, 12.345], [2.604, 2.142, 17.203], [8.734, 7.548, 16.128], [3.852, 2.15, 13.008], [1.984, 7.302, 16.928], [5.07, 1.94, 18.383], [8.683, 5.826, 14.559], [2.725, 9.849, 16.652]]}, "run_times": ["melt and quench of 2 cells with the learned potential PET-MAD, 64 runs (161 atoms): 2,178 to 7,550 s each on 4 vCPUs (AMD EPYC, Intel Xeon).", "r²SCAN relaxation, 127 runs (161 atoms): 115 to 838 s each on 16 vCPUs (AMD EPYC, Intel Xeon).", "HSE06 single point, 4 runs (161 atoms): 594 to 730 s each on 16 vCPUs (AMD EPYC)."]}